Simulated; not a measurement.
{"material": "amorphous Ga₀.₉Hf₀.₁O₁.₅₅ on 4H-SiC", "family": "amorphous insulators on GaN and silicon carbide", "design": {"channel": "4H-SiC", "host": "Ga", "guest": "Hf", "share": 0.1, "nitrogen": 0}, "what": "one periodic stack of amorphous Ga₀.₉Hf₀.₁O₁.₅₅ and 4H-SiC(0001), with two interfaces", "formula": "Ga40Hf4C120H24O80Si120", "method": "Quenched from the melt with the learned potential PET-MAD, and partly relaxed in r²SCAN with the channel's inner planes held. The barriers use this stack's line-up, HSE06 edges for the channel, and dielectric-dependent PBE0 edges for the vibrating glass. The channel is two mirrored halves, whose backs are capped with hydrogen and face each other across a gap.", "check_against_measurements": {"summary": "Barriers for holes were compared with 18 photoemission values from three groups, mostly of simple oxides on GaN. A change of insulator within one group's values was 0.63 eV off, against 1.03 eV for predicting no change, but among the metal oxides alone it was hardly better than predicting no change. Barriers for electrons failed the same check (1.6 eV off, no better than no change), and oxynitrides, the interface's own dipole and the other properties are unchecked.", "properties": {"barrier for holes": {"bar": "missed, with an error in a change of 0.63 eV, where 0.5 was allowed and predicting no change gives 1.03", "least_change_taken_as_resolved": "0.65 eV"}}, "failed": {"barrier for electrons": "an error in a change of 1.63 eV, against a bar of 0.50 and 1.60 for predicting no change"}}, "known_limit": "Against 12 measured cases on GaN and SiC, ten of this method's conduction edges were within about 0.8 eV, as often high as low. MgO's was about 3 eV too low, and that of an oxide of Al and Ti 1.5 eV too high. So a change in the barrier for electrons between insulators was no better than predicting none.", "caveats": ["By our own rule, a cell is partly crystallised if its cations' strongest Bragg peak is over half a perfect crystal's. Glassy ones have 0.15 to 0.4 of it, and some lie between.", "The hybrid's gaps of these glasses can miss those of real films by about 2 eV either way. Silica's is 9.9 eV against a measured 8.9 (Afanas'ev and Stesmans, 2000), and MgO's barriers on GaN are 2.3 eV for holes and 0.1 for electrons, against a measured 1.2 and 2.8 (Supardan and colleagues, 2019)."], "quench_ps": 13.8, "partly_crystallised": false, "strongest_bragg_peak_of_the_cations": 0.493, "barriers_ev": {"electrons": -1.027, "holes": 2.761}, "r2scan_gap_at_one_k_point_ev": 1.669, "largest_force_left_ev_angstrom": 0.161, "structure_from_learned_potential": {"lattice_angstrom": [[9.228, 5.328, 0.0], [-9.228, 5.328, 0.0], [0.0, 0.0, 45.002]], "sites_fractional": [["Si", 0.0016, 0.5031, 0.6086], ["Si", 0.1692, 0.8396, 0.6103], ["Si", 1.0, 0.005, 0.6092], ["Si", 0.1705, 0.3408, 0.6086], ["Si", 0.3335, 0.673, 0.6105], ["Si", 0.3365, 0.172, 0.6078], ["Si", 0.5017, 0.5047, 0.6094], ["Si", 0.6674, 0.8358, 0.6084], ["Si", 0.5005, 0.0056, 0.6103], ["Si", 0.6702, 0.3361, 0.6083], ["Si", 0.8311, 0.6672, 0.6094], ["Si", 0.8366, 0.1703, 0.6092], ["C", 0.1674, 0.6716, 0.5957], ["C", 0.3348, 0.0042, 0.5949], ["C", 0.1688, 0.1718, 0.5951], ["C", 0.3365, 0.5072, 0.5955], ["C", 0.4993, 0.838, 0.596], ["C", 0.5036, 0.3381, 0.595], ["C", 0.6664, 0.6685, 0.5945], ["C", 0.8346, 0.0038, 0.5949], ["C", 0.6682, 0.1687, 0.5955], ["C", 0.8349, 0.5019, 0.5948], ["C", 0.0005, 0.8366, 0.5963], ["C", 0.0025, 0.3367, 0.5946], ["Si", 0.1669, 0.6677, 0.5535], ["Si", 0.3335, 0.0004, 0.5532], ["Si", 0.1668, 0.1674, 0.5531], ["Si", 0.3341, 0.5018, 0.5534], ["Si", 0.4993, 0.834, 0.5536], ["Si", 0.5008, 0.3343, 0.553], ["Si", 0.6663, 0.6666, 0.553], ["Si", 0.8337, 0.0007, 0.5531], ["Si", 0.6667, 0.1666, 0.5533], ["Si", 0.8335, 0.5002, 0.553], ["Si", 0.0001, 0.8338, 0.5537], ["Si", 0.0004, 0.3337, 0.553], ["C", 0.1667, 0.5, 0.5391], ["C", 0.3333, 0.8333, 0.5391], ["C", 0.1667, 1.0, 0.5391], ["C", 0.3333, 0.3333, 0.5391], ["C", 0.5, 0.6667, 0.5391], ["C", 0.5, 0.1667, 0.5391], ["C", 0.6667, 0.5, 0.5391], ["C", 0.8333, 0.8333, 0.5391], ["C", 0.6667, 1.0, 0.5391], ["C", 0.8333, 0.3333, 0.5391], ["C", 0.0, 0.6667, 0.5391], ["C", 0.0, 0.1667, 0.5391], ["Si", 0.1667, 0.5, 0.4971], ["Si", 0.3333, 0.8333, 0.4971], ["Si", 0.1667, 1.0, 0.4971], ["Si", 0.3333, 0.3333, 0.4971], ["Si", 0.5, 0.6667, 0.4971], ["Si", 0.5, 0.1667, 0.4971], ["Si", 0.6667, 0.5, 0.4971], ["Si", 0.8333, 0.8333, 0.4971], ["Si", 0.6667, 1.0, 0.4971], ["Si", 0.8333, 0.3333, 0.4971], ["Si", 0.0, 0.6667, 0.4971], ["Si", 0.0, 0.1667, 0.4971], ["C", 0.1667, 0.6667, 0.483], ["C", 0.3333, 0.0, 0.483], ["C", 0.1667, 0.1667, 0.483], ["C", 0.3333, 0.5, 0.483], ["C", 0.5, 0.8333, 0.483], ["C", 0.5, 0.3333, 0.483], ["C", 0.6667, 0.6667, 0.483], ["C", 0.8333, 0.0, 0.483], ["C", 0.6667, 0.1667, 0.483], ["C", 0.8333, 0.5, 0.483], ["C", 0.0, 0.8333, 0.483], ["C", 0.0, 0.3333, 0.483], ["Si", 0.1667, 0.6667, 0.4411], ["Si", 0.3333, 0.0, 0.4411], ["Si", 0.1667, 0.1667, 0.4411], ["Si", 0.3333, 0.5, 0.4411], ["Si", 0.5, 0.8333, 0.4411], ["Si", 0.5, 0.3333, 0.4411], ["Si", 0.6667, 0.6667, 0.4411], ["Si", 0.8333, 0.0, 0.4411], ["Si", 0.6667, 0.1667, 0.4411], ["Si", 0.8333, 0.5, 0.4411], ["Si", 0.0, 0.8333, 0.4411], ["Si", 0.0, 0.3333, 0.4411], ["C", 1.0, 0.5, 0.4272], ["C", 0.1667, 0.8333, 0.4272], ["C", 0.0, 0.0, 0.4272], ["C", 0.1667, 0.3333, 0.4272], ["C", 0.3333, 0.6667, 0.4272], ["C", 0.3333, 0.1667, 0.4272], ["C", 0.5, 0.5, 0.4272], ["C", 0.6667, 0.8333, 0.4272], ["C", 0.5, 1.0, 0.4272], ["C", 0.6667, 0.3333, 0.4272], ["C", 0.8333, 0.6667, 0.4272], ["C", 0.8333, 0.1667, 0.4272], ["Si", 1.0, 0.5, 0.3852], ["Si", 0.1667, 0.8333, 0.3852], ["Si", 0.0, 0.0, 0.3852], ["Si", 0.1667, 0.3333, 0.3852], ["Si", 0.3333, 0.6667, 0.3852], ["Si", 0.3333, 0.1667, 0.3852], ["Si", 0.5, 0.5, 0.3852], ["Si", 0.6667, 0.8333, 0.3852], ["Si", 0.5, 1.0, 0.3852], ["Si", 0.6667, 0.3333, 0.3852], ["Si", 0.8333, 0.6667, 0.3852], ["Si", 0.8333, 0.1667, 0.3852], ["C", 0.1667, 0.6667, 0.3711], ["C", 0.3333, 0.0, 0.3711], ["C", 0.1667, 0.1667, 0.3711], ["C", 0.3333, 0.5, 0.3711], ["C", 0.5, 0.8333, 0.3711], ["C", 0.5, 0.3333, 0.3711], ["C", 0.6667, 0.6667, 0.3711], ["C", 0.8333, 0.0, 0.3711], ["C", 0.6667, 0.1667, 0.3711], ["C", 0.8333, 0.5, 0.3711], ["C", 0.0, 0.8333, 0.3711], ["C", 0.0, 0.3333, 0.3711], ["H", 0.1667, 0.6667, 0.3474], ["H", 0.3333, 0.0, 0.3474], ["H", 0.1667, 0.1667, 0.3474], ["H", 0.3333, 0.5, 0.3474], ["H", 0.5, 0.8333, 0.3474], ["H", 0.5, 0.3333, 0.3474], ["H", 0.6667, 0.6667, 0.3474], ["H", 0.8333, 0.0, 0.3474], ["H", 0.6667, 0.1667, 0.3474], ["H", 0.8333, 0.5, 0.3474], ["H", 0.0, 0.8333, 0.3474], ["H", 0.0, 0.3333, 0.3474], ["Si", 0.997, 0.5003, 0.9997], ["Si", 0.1657, 0.8328, 0.9992], ["Si", 0.0003, 0.0026, 0.9997], ["Si", 0.1654, 0.335, 0.999], ["Si", 0.3306, 0.6653, 0.9994], ["Si", 0.3355, 0.1702, 0.999], ["Si", 0.5019, 0.5038, 0.0005], ["Si", 0.6672, 0.8349, 0.9994], ["Si", 0.4976, 0.9978, 0.9992], ["Si", 0.6679, 0.3355, 0.0011], ["Si", 0.8348, 0.6716, 0.9988], ["Si", 0.8318, 0.1682, 0.0006], ["C", 0.1645, 0.6659, 0.0138], ["C", 0.3325, 0.0005, 0.013], ["C", 0.1675, 0.1693, 0.0131], ["C", 0.3319, 0.5002, 0.0135], ["C", 0.4987, 0.8322, 0.0134], ["C", 0.5014, 0.3355, 0.0145], ["C", 0.6689, 0.6704, 0.0138], ["C", 0.8331, 0.0021, 0.014], ["C", 0.6644, 0.166, 0.0137], ["C", 0.8335, 0.5036, 0.0138], ["C", 0.0011, 0.836, 0.0135], ["C", 0.999, 0.3348, 0.0138], ["Si", 0.1662, 0.6664, 0.0557], ["Si", 0.3331, 1.0, 0.0553], ["Si", 0.1669, 0.1673, 0.0554], ["Si", 0.3328, 0.4999, 0.0556], ["Si", 0.4997, 0.8329, 0.0555], ["Si", 0.5001, 0.3336, 0.056], ["Si", 0.6674, 0.6676, 0.0557], ["Si", 0.8332, 0.0003, 0.0558], ["Si", 0.6659, 0.1661, 0.0559], ["Si", 0.8336, 0.5012, 0.0558], ["Si", 0.0002, 0.8338, 0.0555], ["Si", 0.0001, 0.3337, 0.0558], ["C", 0.1667, 0.5, 0.0698], ["C", 0.3333, 0.8333, 0.0698], ["C", 0.1667, 1.0, 0.0698], ["C", 0.3333, 0.3333, 0.0698], ["C", 0.5, 0.6667, 0.0698], ["C", 0.5, 0.1667, 0.0698], ["C", 0.6667, 0.5, 0.0698], ["C", 0.8333, 0.8333, 0.0698], ["C", 0.6667, 1.0, 0.0698], ["C", 0.8333, 0.3333, 0.0698], ["C", 0.0, 0.6667, 0.0698], ["C", 0.0, 0.1667, 0.0698], ["Si", 0.1667, 0.5, 0.1119], ["Si", 0.3333, 0.8333, 0.1119], ["Si", 0.1667, 1.0, 0.1119], ["Si", 0.3333, 0.3333, 0.1119], ["Si", 0.5, 0.6667, 0.1119], ["Si", 0.5, 0.1667, 0.1119], ["Si", 0.6667, 0.5, 0.1119], ["Si", 0.8333, 0.8333, 0.1119], ["Si", 0.6667, 1.0, 0.1119], ["Si", 0.8333, 0.3333, 0.1119], ["Si", 0.0, 0.6667, 0.1119], ["Si", 0.0, 0.1667, 0.1119], ["C", 0.1667, 0.6667, 0.1259], ["C", 0.3333, 0.0, 0.1259], ["C", 0.1667, 0.1667, 0.1259], ["C", 0.3333, 0.5, 0.1259], ["C", 0.5, 0.8333, 0.1259], ["C", 0.5, 0.3333, 0.1259], ["C", 0.6667, 0.6667, 0.1259], ["C", 0.8333, 0.0, 0.1259], ["C", 0.6667, 0.1667, 0.1259], ["C", 0.8333, 0.5, 0.1259], ["C", 0.0, 0.8333, 0.1259], ["C", 0.0, 0.3333, 0.1259], ["Si", 0.1667, 0.6667, 0.1679], ["Si", 0.3333, 0.0, 0.1679], ["Si", 0.1667, 0.1667, 0.1679], ["Si", 0.3333, 0.5, 0.1679], ["Si", 0.5, 0.8333, 0.1679], ["Si", 0.5, 0.3333, 0.1679], ["Si", 0.6667, 0.6667, 0.1679], ["Si", 0.8333, 0.0, 0.1679], ["Si", 0.6667, 0.1667, 0.1679], ["Si", 0.8333, 0.5, 0.1679], ["Si", 0.0, 0.8333, 0.1679], ["Si", 0.0, 0.3333, 0.1679], ["C", 1.0, 0.5, 0.1817], ["C", 0.1667, 0.8333, 0.1817], ["C", 0.0, 0.0, 0.1817], ["C", 0.1667, 0.3333, 0.1817], ["C", 0.3333, 0.6667, 0.1817], ["C", 0.3333, 0.1667, 0.1817], ["C", 0.5, 0.5, 0.1817], ["C", 0.6667, 0.8333, 0.1817], ["C", 0.5, 1.0, 0.1817], ["C", 0.6667, 0.3333, 0.1817], ["C", 0.8333, 0.6667, 0.1817], ["C", 0.8333, 0.1667, 0.1817], ["Si", 1.0, 0.5, 0.2238], ["Si", 0.1667, 0.8333, 0.2238], ["Si", 0.0, 0.0, 0.2238], ["Si", 0.1667, 0.3333, 0.2238], ["Si", 0.3333, 0.6667, 0.2238], ["Si", 0.3333, 0.1667, 0.2238], ["Si", 0.5, 0.5, 0.2238], ["Si", 0.6667, 0.8333, 0.2238], ["Si", 0.5, 1.0, 0.2238], ["Si", 0.6667, 0.3333, 0.2238], ["Si", 0.8333, 0.6667, 0.2238], ["Si", 0.8333, 0.1667, 0.2238], ["C", 0.1667, 0.6667, 0.2378], ["C", 0.3333, 0.0, 0.2378], ["C", 0.1667, 0.1667, 0.2378], ["C", 0.3333, 0.5, 0.2378], ["C", 0.5, 0.8333, 0.2378], ["C", 0.5, 0.3333, 0.2378], ["C", 0.6667, 0.6667, 0.2378], ["C", 0.8333, 0.0, 0.2378], ["C", 0.6667, 0.1667, 0.2378], ["C", 0.8333, 0.5, 0.2378], ["C", 0.0, 0.8333, 0.2378], ["C", 0.0, 0.3333, 0.2378], ["H", 0.1667, 0.6667, 0.2616], ["H", 0.3333, 0.0, 0.2616], ["H", 0.1667, 0.1667, 0.2616], ["H", 0.3333, 0.5, 0.2616], ["H", 0.5, 0.8333, 0.2616], ["H", 0.5, 0.3333, 0.2616], ["H", 0.6667, 0.6667, 0.2616], ["H", 0.8333, 0.0, 0.2616], ["H", 0.6667, 0.1667, 0.2616], ["H", 0.8333, 0.5, 0.2616], ["H", 0.0, 0.8333, 0.2616], ["H", 0.0, 0.3333, 0.2616], ["Ga", 0.8228, 0.3433, 0.9362], ["O", 0.5386, 0.8712, 0.6949], ["O", 0.9961, 0.7978, 0.8083], ["O", 0.3446, 0.5078, 0.9119], ["O", 0.4862, 0.655, 0.7481], ["Ga", 0.8505, 0.3568, 0.839], ["O", 0.1268, 0.9206, 0.8588], ["Ga", 0.026, 0.2539, 0.8841], ["O", 0.7171, 0.6925, 0.6964], ["O", 0.3262, 0.1858, 0.8715], ["Ga", 0.2761, 0.3511, 0.7939], ["Ga", 0.2327, 0.0876, 0.8366], ["O", 0.3484, 0.5237, 0.8147], ["O", 0.6707, 0.6749, 0.9096], ["Hf", 0.4984, 0.1473, 0.894], ["O", 0.5249, 0.3451, 0.9087], ["Ga", 0.4323, 0.8083, 0.7587], ["O", 0.3187, 0.6767, 0.6473], ["O", 0.4948, 0.8857, 0.8001], ["O", 0.0507, 0.8894, 0.6982], ["O", 0.9406, 0.4445, 0.7471], ["O", 0.1499, 0.334, 0.9621], ["O", 0.0237, 0.7426, 0.7414], ["O", 0.4761, 0.0197, 0.8562], ["O", 0.2393, 0.6232, 0.7593], ["O", 0.2216, 0.7088, 0.8396], ["O", 0.4393, 0.3798, 0.7745], ["Ga", 0.8933, 0.7113, 0.7098], ["Ga", 0.992, 0.1563, 0.9409], ["Ga", 0.6764, 0.0457, 0.7136], ["Hf", 0.7373, 0.3864, 0.7326], ["O", 0.9844, 0.4942, 0.9627], ["O", 0.182, 0.3563, 0.6452], ["Ga", 0.6581, 0.9945, 0.9374], ["O", 0.185, 0.8591, 0.6466], ["O", 0.9969, 0.3358, 0.6901], ["Ga", 0.0114, 0.3658, 0.7735], ["O", 0.8485, 0.6874, 0.9623], ["O", 0.684, 0.2132, 0.6979], ["Ga", 0.5858, 0.5732, 0.7651], ["O", 0.8289, 0.1727, 0.9635], ["Ga", 0.846, 0.3419, 0.6685], ["O", 0.6467, 0.6664, 0.8006], ["Ga", 0.9918, 0.164, 0.6757], ["O", 0.7547, 0.6955, 0.8526], ["Ga", 0.5102, 0.3517, 0.9489], ["O", 0.1739, 0.3551, 0.7609], ["O", 0.4887, 0.73, 0.8593], ["Ga", 0.1896, 0.9344, 0.7295], ["Ga", 0.9557, 0.1413, 0.8192], ["O", 0.8379, 0.5068, 0.9148], ["Ga", 0.3415, 0.3654, 0.8849], ["O", 0.3187, 0.6599, 0.963], ["Ga", 0.8194, 0.8253, 0.9349], ["Hf", 0.344, 0.8424, 0.6802], ["O", 0.713, 0.2056, 0.8107], ["Ga", 0.3023, 0.5112, 0.7365], ["O", 0.6576, 0.3119, 0.8596], ["O", 0.9006, 0.2118, 0.8528], ["O", 0.4954, 0.9829, 0.9627], ["O", 0.3266, 0.8621, 0.7308], ["Ga", 0.1989, 0.5233, 0.8362], ["O", 0.9838, 0.8247, 0.9147], ["O", 0.846, 0.1808, 0.6456], ["O", 0.6704, 0.3383, 0.9642], ["Ga", 0.6682, 0.5251, 0.6702], ["Ga", 0.424, 0.841, 0.8396], ["O", 0.3375, 0.0298, 0.6906], ["Ga", 0.1443, 0.9894, 0.8996], ["O", 0.352, 0.1868, 0.9631], ["O", 0.0064, 0.0183, 0.6457], ["O", 0.3876, 0.1422, 0.81], ["O", 0.6649, 0.8332, 0.6435], ["O", 0.6692, 0.1696, 0.917], ["Ga", 0.3235, 0.8316, 0.9372], ["O", 0.5849, 0.2272, 0.7551], ["O", 0.4986, 0.4953, 0.6463], ["Ga", 0.999, 0.6718, 0.9356], ["O", 0.1639, 0.6617, 0.9187], ["Ga", 0.5396, 0.6175, 0.8358], ["O", 0.8251, 0.0026, 0.9195], ["O", 0.8031, 0.9547, 0.8156], ["O", 0.9945, 0.0076, 0.9634], ["O", 0.5145, 0.3521, 0.6903], ["Ga", 0.6938, 0.8394, 0.682], ["Ga", 0.3394, 0.3492, 0.6746], ["Ga", 0.1618, 0.4981, 0.6711], ["O", 0.1496, 0.1859, 0.817], ["O", 0.3163, 0.9896, 0.9127], ["O", 0.1711, 0.1808, 0.6876], ["O", 0.1912, 0.3891, 0.864], ["Ga", 0.1643, 0.0154, 0.668], ["O", 0.6763, 0.8429, 0.9629], ["Ga", 0.5038, 0.1837, 0.6712], ["O", 0.6284, 0.974, 0.7517], ["Ga", 0.1867, 0.5059, 0.9356], ["O", 0.8272, 0.0223, 0.698], ["O", 0.7227, 0.553, 0.746], ["Ga", 0.551, 0.1753, 0.8295], ["Ga", 0.1102, 0.6369, 0.7349], ["O", 0.5087, 0.5054, 0.9646], ["O", 0.9052, 0.5463, 0.8531], ["O", 0.9961, 0.3327, 0.918], ["Ga", 0.5062, 0.6912, 0.9024], ["O", 0.6743, 0.331, 0.6459], ["O", 0.0278, 0.4287, 0.8134], ["Ga", 0.0514, 0.7305, 0.8401], ["O", 0.5083, 0.4742, 0.8623], ["O", 0.4928, 0.0152, 0.6471], ["Ga", 0.8298, 0.7926, 0.8172], ["O", 0.9009, 0.1715, 0.7814], ["Hf", 0.7155, 0.5344, 0.8813], ["Ga", 0.4118, 0.1916, 0.7678], ["O", 0.3416, 0.179, 0.6446], ["O", 0.8227, 0.5098, 0.6939], ["O", 0.1714, 0.6484, 0.6955], ["O", 0.1119, 0.1586, 0.905], ["O", 0.2351, 0.082, 0.7539], ["O", 0.3065, 0.4837, 0.6967], ["O", 0.001, 0.4932, 0.645], ["Ga", 0.6981, 0.0343, 0.7903], ["O", 0.8157, 0.6509, 0.6448], ["O", 0.4927, 0.8482, 0.9157], ["O", 0.1655, 0.8216, 0.9628]]}, "structure_after_r2scan": {"lattice_angstrom": [[9.228, 5.328, 0.0], [-9.228, 5.328, 0.0], [0.0, 0.0, 45.002]], "sites_fractional": [["Si", 0.0002, 0.4992, 0.6085], ["Si", 0.1681, 0.8362, 0.6102], ["Si", 0.9991, 0.0014, 0.6095], ["Si", 0.1693, 0.3369, 0.6084], ["Si", 0.3322, 0.6692, 0.6104], ["Si", 0.3355, 0.1691, 0.6078], ["Si", 0.5003, 0.5006, 0.6094], ["Si", 0.6666, 0.8321, 0.6086], ["Si", 0.4997, 0.0015, 0.61], ["Si", 0.6692, 0.3328, 0.608], ["Si", 0.8308, 0.6641, 0.6095], ["Si", 0.8357, 0.1666, 0.609], ["C", 0.1663, 0.6683, 0.5958], ["C", 0.3341, 0.0015, 0.595], ["C", 0.1676, 0.1684, 0.5953], ["C", 0.3356, 0.5038, 0.5957], ["C", 0.4989, 0.8344, 0.596], ["C", 0.5025, 0.335, 0.5951], ["C", 0.6656, 0.6652, 0.5948], ["C", 0.8337, 0.0002, 0.5951], ["C", 0.6677, 0.1658, 0.5955], ["C", 0.8341, 0.4994, 0.5949], ["C", 0.9996, 0.8336, 0.5965], ["C", 0.0015, 0.3335, 0.5946], ["Si", 0.1666, 0.6671, 0.5535], ["Si", 0.3334, 1.0, 0.5531], ["Si", 0.1665, 0.1667, 0.5531], ["Si", 0.3341, 0.5013, 0.5533], ["Si", 0.4992, 0.8333, 0.5536], ["Si", 0.5007, 0.3338, 0.5529], ["Si", 0.6661, 0.6659, 0.5531], ["Si", 0.8336, 0.0001, 0.5531], ["Si", 0.6667, 0.1661, 0.5532], ["Si", 0.8334, 0.4998, 0.553], ["Si", 0.9999, 0.8333, 0.5537], ["Si", 0.0002, 0.3331, 0.5529], ["C", 0.1667, 0.5, 0.5391], ["C", 0.3333, 0.8333, 0.5391], ["C", 0.1667, 1.0, 0.5391], ["C", 0.3333, 0.3333, 0.5391], ["C", 0.5, 0.6667, 0.5391], ["C", 0.5, 0.1667, 0.5391], ["C", 0.6667, 0.5, 0.5391], ["C", 0.8333, 0.8333, 0.5391], ["C", 0.6667, 1.0, 0.5391], ["C", 0.8333, 0.3333, 0.5391], ["C", 0.0, 0.6667, 0.5391], ["C", 0.0, 0.1667, 0.5391], ["Si", 0.1667, 0.5, 0.4971], ["Si", 0.3333, 0.8333, 0.4971], ["Si", 0.1667, 1.0, 0.4971], ["Si", 0.3333, 0.3333, 0.4971], ["Si", 0.5, 0.6667, 0.4971], ["Si", 0.5, 0.1667, 0.4971], ["Si", 0.6667, 0.5, 0.4971], ["Si", 0.8333, 0.8333, 0.4971], ["Si", 0.6667, 1.0, 0.4971], ["Si", 0.8333, 0.3333, 0.4971], ["Si", 0.0, 0.6667, 0.4971], ["Si", 0.0, 0.1667, 0.4971], ["C", 0.1667, 0.6667, 0.483], ["C", 0.3333, 0.0, 0.483], ["C", 0.1667, 0.1667, 0.483], ["C", 0.3333, 0.5, 0.483], ["C", 0.5, 0.8333, 0.483], ["C", 0.5, 0.3333, 0.483], ["C", 0.6667, 0.6667, 0.483], ["C", 0.8333, 0.0, 0.483], ["C", 0.6667, 0.1667, 0.483], ["C", 0.8333, 0.5, 0.483], ["C", 0.0, 0.8333, 0.483], ["C", 0.0, 0.3333, 0.483], ["Si", 0.1667, 0.6667, 0.4411], ["Si", 0.3333, 0.0, 0.4411], ["Si", 0.1667, 0.1667, 0.4411], ["Si", 0.3333, 0.5, 0.4411], ["Si", 0.5, 0.8333, 0.4411], ["Si", 0.5, 0.3333, 0.4411], ["Si", 0.6667, 0.6667, 0.4411], ["Si", 0.8333, 0.0, 0.4411], ["Si", 0.6667, 0.1667, 0.4411], ["Si", 0.8333, 0.5, 0.4411], ["Si", 0.0, 0.8333, 0.4411], ["Si", 0.0, 0.3333, 0.4411], ["C", 1.0, 0.5, 0.4272], ["C", 0.1667, 0.8333, 0.4272], ["C", 0.0, 0.0, 0.4272], ["C", 0.1667, 0.3333, 0.4272], ["C", 0.3333, 0.6667, 0.4272], ["C", 0.3333, 0.1667, 0.4272], ["C", 0.5, 0.5, 0.4272], ["C", 0.6667, 0.8333, 0.4272], ["C", 0.5, 1.0, 0.4272], ["C", 0.6667, 0.3333, 0.4272], ["C", 0.8333, 0.6667, 0.4272], ["C", 0.8333, 0.1667, 0.4272], ["Si", 1.0, 0.5, 0.3852], ["Si", 0.1667, 0.8333, 0.3852], ["Si", 0.0, 0.0, 0.3852], ["Si", 0.1667, 0.3333, 0.3852], ["Si", 0.3333, 0.6667, 0.3852], ["Si", 0.3333, 0.1667, 0.3852], ["Si", 0.5, 0.5, 0.3852], ["Si", 0.6667, 0.8333, 0.3852], ["Si", 0.5, 1.0, 0.3852], ["Si", 0.6667, 0.3333, 0.3852], ["Si", 0.8333, 0.6667, 0.3852], ["Si", 0.8333, 0.1667, 0.3852], ["C", 0.1667, 0.6667, 0.3711], ["C", 0.3333, 0.0, 0.3711], ["C", 0.1667, 0.1667, 0.3711], ["C", 0.3333, 0.5, 0.3711], ["C", 0.5, 0.8333, 0.3711], ["C", 0.5, 0.3333, 0.3711], ["C", 0.6667, 0.6667, 0.3711], ["C", 0.8333, 0.0, 0.3711], ["C", 0.6667, 0.1667, 0.3711], ["C", 0.8333, 0.5, 0.3711], ["C", 0.0, 0.8333, 0.3711], ["C", 0.0, 0.3333, 0.3711], ["H", 0.1667, 0.6667, 0.3474], ["H", 0.3333, 0.0, 0.3474], ["H", 0.1667, 0.1667, 0.3474], ["H", 0.3333, 0.5, 0.3474], ["H", 0.5, 0.8333, 0.3474], ["H", 0.5, 0.3333, 0.3474], ["H", 0.6667, 0.6667, 0.3474], ["H", 0.8333, 0.0, 0.3474], ["H", 0.6667, 0.1667, 0.3474], ["H", 0.8333, 0.5, 0.3474], ["H", 0.0, 0.8333, 0.3474], ["H", 0.0, 0.3333, 0.3474], ["Si", 0.996, 0.4975, 0.0], ["Si", 0.1645, 0.8299, 0.9994], ["Si", 0.9991, 0.9996, 1.0], ["Si", 0.1642, 0.3322, 0.9994], ["Si", 0.3296, 0.6625, 0.9995], ["Si", 0.3336, 0.1666, 0.9992], ["Si", 0.5008, 0.5006, 0.0002], ["Si", 0.6665, 0.8323, 0.9995], ["Si", 0.4966, 0.9947, 0.9992], ["Si", 0.6668, 0.3322, 0.0013], ["Si", 0.8337, 0.6686, 0.999], ["Si", 0.8305, 0.1651, 0.001], ["C", 0.1639, 0.6636, 0.0138], ["C", 0.3316, 0.9979, 0.0128], ["C", 0.1663, 0.1666, 0.0132], ["C", 0.3315, 0.4978, 0.0133], ["C", 0.4981, 0.8297, 0.0133], ["C", 0.5002, 0.3327, 0.0143], ["C", 0.6674, 0.6674, 0.0135], ["C", 0.8321, 0.9993, 0.0141], ["C", 0.6634, 0.1633, 0.0138], ["C", 0.8324, 0.5009, 0.0137], ["C", 0.0001, 0.8335, 0.0135], ["C", 0.998, 0.3322, 0.0139], ["Si", 0.166, 0.6659, 0.0557], ["Si", 0.3329, 0.9995, 0.0554], ["Si", 0.1667, 0.1668, 0.0555], ["Si", 0.3327, 0.4994, 0.0556], ["Si", 0.4996, 0.8324, 0.0555], ["Si", 0.5, 0.3332, 0.056], ["Si", 0.6671, 0.667, 0.0556], ["Si", 0.833, 0.9998, 0.0559], ["Si", 0.6656, 0.1655, 0.0559], ["Si", 0.8333, 0.5007, 0.0558], ["Si", 0.0001, 0.8334, 0.0556], ["Si", 0.9999, 0.3333, 0.0559], ["C", 0.1667, 0.5, 0.0698], ["C", 0.3333, 0.8333, 0.0698], ["C", 0.1667, 1.0, 0.0698], ["C", 0.3333, 0.3333, 0.0698], ["C", 0.5, 0.6667, 0.0698], ["C", 0.5, 0.1667, 0.0698], ["C", 0.6667, 0.5, 0.0698], ["C", 0.8333, 0.8333, 0.0698], ["C", 0.6667, 1.0, 0.0698], ["C", 0.8333, 0.3333, 0.0698], ["C", 0.0, 0.6667, 0.0698], ["C", 0.0, 0.1667, 0.0698], ["Si", 0.1667, 0.5, 0.1119], ["Si", 0.3333, 0.8333, 0.1119], ["Si", 0.1667, 1.0, 0.1119], ["Si", 0.3333, 0.3333, 0.1119], ["Si", 0.5, 0.6667, 0.1119], ["Si", 0.5, 0.1667, 0.1119], ["Si", 0.6667, 0.5, 0.1119], ["Si", 0.8333, 0.8333, 0.1119], ["Si", 0.6667, 1.0, 0.1119], ["Si", 0.8333, 0.3333, 0.1119], ["Si", 0.0, 0.6667, 0.1119], ["Si", 0.0, 0.1667, 0.1119], ["C", 0.1667, 0.6667, 0.1259], ["C", 0.3333, 0.0, 0.1259], ["C", 0.1667, 0.1667, 0.1259], ["C", 0.3333, 0.5, 0.1259], ["C", 0.5, 0.8333, 0.1259], ["C", 0.5, 0.3333, 0.1259], ["C", 0.6667, 0.6667, 0.1259], ["C", 0.8333, 0.0, 0.1259], ["C", 0.6667, 0.1667, 0.1259], ["C", 0.8333, 0.5, 0.1259], ["C", 0.0, 0.8333, 0.1259], ["C", 0.0, 0.3333, 0.1259], ["Si", 0.1667, 0.6667, 0.1679], ["Si", 0.3333, 0.0, 0.1679], ["Si", 0.1667, 0.1667, 0.1679], ["Si", 0.3333, 0.5, 0.1679], ["Si", 0.5, 0.8333, 0.1679], ["Si", 0.5, 0.3333, 0.1679], ["Si", 0.6667, 0.6667, 0.1679], ["Si", 0.8333, 0.0, 0.1679], ["Si", 0.6667, 0.1667, 0.1679], ["Si", 0.8333, 0.5, 0.1679], ["Si", 0.0, 0.8333, 0.1679], ["Si", 0.0, 0.3333, 0.1679], ["C", 1.0, 0.5, 0.1817], ["C", 0.1667, 0.8333, 0.1817], ["C", 0.0, 0.0, 0.1817], ["C", 0.1667, 0.3333, 0.1817], ["C", 0.3333, 0.6667, 0.1817], ["C", 0.3333, 0.1667, 0.1817], ["C", 0.5, 0.5, 0.1817], ["C", 0.6667, 0.8333, 0.1817], ["C", 0.5, 1.0, 0.1817], ["C", 0.6667, 0.3333, 0.1817], ["C", 0.8333, 0.6667, 0.1817], ["C", 0.8333, 0.1667, 0.1817], ["Si", 1.0, 0.5, 0.2238], ["Si", 0.1667, 0.8333, 0.2238], ["Si", 0.0, 0.0, 0.2238], ["Si", 0.1667, 0.3333, 0.2238], ["Si", 0.3333, 0.6667, 0.2238], ["Si", 0.3333, 0.1667, 0.2238], ["Si", 0.5, 0.5, 0.2238], ["Si", 0.6667, 0.8333, 0.2238], ["Si", 0.5, 1.0, 0.2238], ["Si", 0.6667, 0.3333, 0.2238], ["Si", 0.8333, 0.6667, 0.2238], ["Si", 0.8333, 0.1667, 0.2238], ["C", 0.1667, 0.6667, 0.2378], ["C", 0.3333, 0.0, 0.2378], ["C", 0.1667, 0.1667, 0.2378], ["C", 0.3333, 0.5, 0.2378], ["C", 0.5, 0.8333, 0.2378], ["C", 0.5, 0.3333, 0.2378], ["C", 0.6667, 0.6667, 0.2378], ["C", 0.8333, 0.0, 0.2378], ["C", 0.6667, 0.1667, 0.2378], ["C", 0.8333, 0.5, 0.2378], ["C", 0.0, 0.8333, 0.2378], ["C", 0.0, 0.3333, 0.2378], ["H", 0.1667, 0.6667, 0.2616], ["H", 0.3333, 0.0, 0.2616], ["H", 0.1667, 0.1667, 0.2616], ["H", 0.3333, 0.5, 0.2616], ["H", 0.5, 0.8333, 0.2616], ["H", 0.5, 0.3333, 0.2616], ["H", 0.6667, 0.6667, 0.2616], ["H", 0.8333, 0.0, 0.2616], ["H", 0.6667, 0.1667, 0.2616], ["H", 0.8333, 0.5, 0.2616], ["H", 0.0, 0.8333, 0.2616], ["H", 0.0, 0.3333, 0.2616], ["Ga", 0.8182, 0.3346, 0.937], ["O", 0.5318, 0.8574, 0.6945], ["O", 0.9752, 0.7703, 0.8086], ["O", 0.332, 0.4954, 0.9118], ["O", 0.4622, 0.6354, 0.7495], ["Ga", 0.8336, 0.3352, 0.8388], ["O", 0.1146, 0.8995, 0.8588], ["Ga", 0.003, 0.2315, 0.8849], ["O", 0.7146, 0.6817, 0.696], ["O", 0.3113, 0.1645, 0.872], ["Ga", 0.2511, 0.3261, 0.7938], ["Ga", 0.2182, 0.0672, 0.8369], ["O", 0.3275, 0.4972, 0.8153], ["O", 0.6648, 0.6658, 0.9098], ["Hf", 0.4941, 0.1325, 0.8942], ["O", 0.5236, 0.3292, 0.9091], ["Ga", 0.4149, 0.7907, 0.7579], ["O", 0.3162, 0.6698, 0.6474], ["O", 0.4762, 0.8647, 0.7996], ["O", 0.0541, 0.8795, 0.6981], ["O", 0.9054, 0.4099, 0.7458], ["O", 0.147, 0.3297, 0.9623], ["O", 0.0035, 0.7156, 0.74], ["O", 0.4629, 0.9985, 0.8563], ["O", 0.2119, 0.6034, 0.7566], ["O", 0.2062, 0.6877, 0.8389], ["O", 0.413, 0.3539, 0.7742], ["Ga", 0.8939, 0.7018, 0.7055], ["Ga", 0.9897, 0.1526, 0.9421], ["Ga", 0.6681, 0.0313, 0.7136], ["Hf", 0.6996, 0.3642, 0.7299], ["O", 0.9826, 0.4895, 0.9628], ["O", 0.1805, 0.3493, 0.6452], ["Ga", 0.6551, 0.9856, 0.9375], ["O", 0.1831, 0.8536, 0.6467], ["O", 0.9956, 0.3278, 0.6901], ["Ga", 0.984, 0.3399, 0.773], ["O", 0.8464, 0.6823, 0.9623], ["O", 0.6771, 0.1976, 0.6967], ["Ga", 0.559, 0.5494, 0.7658], ["O", 0.8265, 0.167, 0.9638], ["Ga", 0.8443, 0.3331, 0.6683], ["O", 0.6239, 0.6391, 0.8013], ["Ga", 0.9876, 0.1537, 0.6754], ["O", 0.7342, 0.6676, 0.8524], ["Ga", 0.5069, 0.3429, 0.9491], ["O", 0.152, 0.3372, 0.7611], ["O", 0.4753, 0.7112, 0.8593], ["Ga", 0.1741, 0.9049, 0.7319], ["Ga", 0.9351, 0.1142, 0.8197], ["O", 0.8321, 0.498, 0.9152], ["Ga", 0.3134, 0.3424, 0.8854], ["O", 0.316, 0.6551, 0.963], ["Ga", 0.8174, 0.819, 0.9352], ["Hf", 0.3376, 0.8333, 0.6802], ["O", 0.6958, 0.1831, 0.8104], ["Ga", 0.2802, 0.4928, 0.7363], ["O", 0.6425, 0.2917, 0.8592], ["O", 0.8806, 0.1874, 0.853], ["O", 0.494, 0.977, 0.9626], ["O", 0.326, 0.8578, 0.7304], ["Ga", 0.1781, 0.5004, 0.8359], ["O", 0.981, 0.8189, 0.9148], ["O", 0.8444, 0.1744, 0.6456], ["O", 0.6681, 0.3314, 0.9642], ["Ga", 0.666, 0.5138, 0.669], ["Ga", 0.4088, 0.8197, 0.8395], ["O", 0.3388, 0.0241, 0.6901], ["Ga", 0.1436, 0.9795, 0.8994], ["O", 0.3477, 0.1807, 0.9632], ["O", 0.0064, 0.0131, 0.6462], ["O", 0.3721, 0.1224, 0.8104], ["O", 0.6639, 0.8255, 0.6437], ["O", 0.6661, 0.1586, 0.9168], ["Ga", 0.3203, 0.8219, 0.938], ["O", 0.5608, 0.2027, 0.7539], ["O", 0.4959, 0.4863, 0.6467], ["Ga", 0.9951, 0.6647, 0.9362], ["O", 0.1589, 0.6539, 0.9188], ["Ga", 0.5194, 0.5908, 0.8367], ["O", 0.8262, 0.9996, 0.9191], ["O", 0.7831, 0.9283, 0.8157], ["O", 0.9926, 0.003, 0.9635], ["O", 0.5212, 0.3434, 0.6918], ["Ga", 0.6882, 0.8281, 0.6821], ["Ga", 0.3358, 0.341, 0.6739], ["Ga", 0.1597, 0.4909, 0.6703], ["O", 0.1297, 0.1619, 0.8177], ["O", 0.3123, 0.9773, 0.913], ["O", 0.1694, 0.1738, 0.6883], ["O", 0.1672, 0.3689, 0.8643], ["Ga", 0.1671, 0.0112, 0.6687], ["O", 0.6763, 0.8395, 0.9628], ["Ga", 0.503, 0.1728, 0.6703], ["O", 0.616, 0.9541, 0.7513], ["Ga", 0.1797, 0.4985, 0.936], ["O", 0.822, 0.0121, 0.6978], ["O", 0.6908, 0.5254, 0.7466], ["Ga", 0.5347, 0.1526, 0.8295], ["Ga", 0.0683, 0.5911, 0.7324], ["O", 0.5071, 0.4983, 0.9642], ["O", 0.8918, 0.5239, 0.8536], ["O", 0.9871, 0.3227, 0.9183], ["Ga", 0.4972, 0.6766, 0.9025], ["O", 0.6721, 0.3271, 0.6458], ["O", 0.0072, 0.4064, 0.8128], ["Ga", 0.0356, 0.7088, 0.8405], ["O", 0.4869, 0.4529, 0.8646], ["O", 0.4918, 0.0079, 0.6468], ["Ga", 0.8086, 0.7652, 0.8172], ["O", 0.8835, 0.1466, 0.782], ["Hf", 0.7003, 0.5148, 0.8828], ["Ga", 0.3906, 0.1672, 0.7682], ["O", 0.3419, 0.1772, 0.645], ["O", 0.8224, 0.5002, 0.6935], ["O", 0.1624, 0.6366, 0.6953], ["O", 0.1112, 0.1552, 0.9049], ["O", 0.2109, 0.0478, 0.7569], ["O", 0.3022, 0.4734, 0.6967], ["O", 0.9982, 0.4858, 0.645], ["Ga", 0.6805, 0.0107, 0.79], ["O", 0.8164, 0.6464, 0.6451], ["O", 0.4896, 0.8374, 0.9157], ["O", 0.1626, 0.8156, 0.9629]]}, "definitions": "The barrier for holes is the channel's valence edge less the insulator's, and that for electrons is the insulator's conduction edge less the channel's. By our own rule, the glass's valence edge passes over one filled level for every 20 anions, which in oxides usually puts it 0.2 to 0.7 eV under the highest, and with nitrogen can put it further. Its conduction edge passes over up to as many empty levels that are spread over fewer than ten atoms.", "run_times": ["r²SCAN and HSE06 on the channel's crystal (8 atoms): 8 s on 16 vCPUs (Intel Xeon).", "melt, quench and vibrations of the glass with PET-MAD, 6 runs (120 atoms): 2,593 to 2,874 s each on 4 vCPUs (AMD EPYC).", "r²SCAN relaxation of the glass in the DFT code, 6 runs (120 atoms): 208 to 909 s each on 16 vCPUs (AMD EPYC, Intel Xeon).", "levels of the glass in the DFT code, once with HSE06 and twice with dielectric-dependent PBE0, 6 runs (120 atoms): 415 to 1,217 s each on 16 vCPUs (AMD EPYC, Intel Xeon).", "melt and quench of the insulator on the channel with PET-MAD, 10 runs (292 atoms): 1,308 to 3,295 s each on 16 vCPUs (AMD EPYC).", "r²SCAN relaxation of the stack in the DFT code, 10 runs (388 atoms): 197 to 800 s each on 16 vCPUs (AMD EPYC, Intel Xeon)."]}